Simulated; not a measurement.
{"series": "Wet etching of Si(OH)₃–GeH₃, with 3 further water molecules", "what_changes": "the etchant", "about": "These values are gathered from the members' own records, and the series may have further members that aren't given here. A pair of members is compared in the methods that have both. The methods disagree on it if two put it in opposite orders, each by more than any stated margin, and it's otherwise too close to tell if one is within that margin. Signs are counted likewise. A percentage is null where the mean size is within the margin. Agreement between methods doesn't show that they're right.", "quantities": [{"quantity": "the free-energy barrier at 25 °C, in kJ/mol, as the largest rise from the separate reactants, their complex or an intermediate", "methods_and_checks": ["Each cluster is a free molecule, whose name gives the bond that breaks after a dash, or as atoms 1 and 2 of its SMILES, and one step's rate isn't a film's etch rate. The functionals' values are def2-TZVPD single points by PySCF 2.15.1, in SMD water unless another continuum is named, on B3LYP-D4's structures, which a learned potential proposed, and with B3LYP-D4's vibrations. Any CCSD(T) is Psi4 1.11's DLPNO, with MP2's correction to the basis limit and ωB97M-V's solvation. The separate reactants are the cluster alone, and the etchant with its waters, each at 1 mol/L but for water, which is pure. Every method's barrier is along the path whose top is the lowest found by ωB97M-V, though it may start from a minimum beside that path, and every method's highest free energy is on that same path, which needn't be the lowest by the other methods. These calculations missed their check against measurements. ωB97M-V's barriers are 13 kJ/mol (17%) off on average for molecules in water, and order 49 of 53 clearly different pairs rightly, but its differences are about as far off as the measured ones are large. Against films' etch rates it's 27 kJ/mol (30%) off for Si, Ge and their compounds, and 44 (54%) too low for metals' oxides. It orders only 24 of 35 clear pairs of films rightly, and wrongly makes nitride faster than silica in dilute HF, and Ge slower than Si in H₂O₂.", {"for": ["OH⁻", "H₃O⁺ (hydrolysis)", "water, helped by H₃PO₄", "water, helped by NH₃", "OH⁻ with N(CH₃)₄⁺"], "about": "Water's own path also runs in such a bath, so a barrier above water's doesn't mean that this etchant slows the step."}, {"for": ["H₃O⁺ (hydrolysis)"], "about": "H₃O⁺ has to stay beside the bond, and one of its own few waters attacks, so its barrier is probably higher than in a bath. "}, {"for": ["HF with H₃O⁺", "F⁻ with NH₄⁺", "HF₂⁻ with NH₄⁺", "OH⁻ with N(CH₃)₄⁺", "H₂O₂ with HF, as an oxidant", "H₂O₂ with F⁻, as an oxidant", "H₂O₂ with NH₃, as an oxidant", "H₂O₂ with HCl, as an oxidant", "peracetic acid with HF, as an oxidant", "H₂SO₅, as an oxidant"], "about": "The etchant's parts start together, and the cost of bringing them together from a dilute bath is left out."}, {"for": ["H₂O₂, as an oxidant", "HO₂⁻, as an oxidant", "peracetic acid, as an oxidant", "H₂O₂ with HF, as an oxidant", "H₂O₂ with F⁻, as an oxidant", "H₂O₂ with NH₃, as an oxidant", "H₂O₂ with HCl, as an oxidant", "peracetic acid with HF, as an oxidant", "H₂SO₅, as an oxidant"], "about": "In our oxidations by peroxides, ωB97M-V is on average 14 kJ/mol (about 12% of the barrier) above CCSD(T) at 100 highest saddles whose O–O is over 1.7 Å, by up to 49, but on average level with it at 292 shorter ones. So a barrier with a long O–O is probably too high, and its choice between two mechanisms with unlike O–O lengths is unreliable."}, {"for": ["H₂O₂, as an oxidant", "HO₂⁻, as an oxidant", "peracetic acid, as an oxidant", "H₂O₂ with HF, as an oxidant", "H₂O₂ with F⁻, as an oxidant", "H₂O₂ with NH₃, as an oxidant", "H₂O₂ with HCl, as an oxidant", "peracetic acid with HF, as an oxidant", "H₂SO₅, as an oxidant", "ClO⁻, as an oxidant"], "about": "The products' complex is the lowest oxidised form that was found, which may lie further steps beyond the last saddle."}, {"for": ["ClO⁻, as an oxidant"], "about": "The search sought only the transfer of the oxidant's O, and not of its Cl, which may be much faster."}], "members": [{"member": "water", "note": "Associative.", "ωB97M-V": 79.6, "PBE0-D3(BJ)": 76.4, "r²SCAN-D4": 69.3, "LC-ωPBE-D3(BJ)": 94.4, "ωB97M-V in C-PCM": 84.5}, {"member": "OH⁻", "note": "Associative.", "ωB97M-V": 51.4, "PBE0-D3(BJ)": 59.3, "r²SCAN-D4": 54.9, "LC-ωPBE-D3(BJ)": 55.0, "ωB97M-V in C-PCM": 53.8}, {"member": "H₃O⁺ (hydrolysis)", "note": "Associative.", "PBE0-D3(BJ)": 123.5, "r²SCAN-D4": 117.4, "LC-ωPBE-D3(BJ)": 141.4, "ωB97M-V in C-PCM": 141.5}, {"member": "HF", "note": "Associative.", "ωB97M-V": 53.5, "PBE0-D3(BJ)": 55.2, "r²SCAN-D4": 47.4, "LC-ωPBE-D3(BJ)": 73.0, "ωB97M-V in C-PCM": 63.1}, {"member": "F⁻", "note": "Associative.", "ωB97M-V": 33.0, "PBE0-D3(BJ)": 41.1, "r²SCAN-D4": 30.6, "LC-ωPBE-D3(BJ)": 54.4, "ωB97M-V in C-PCM": 31.2}, {"member": "HF₂⁻", "note": "Associative.", "ωB97M-V": 50.0, "PBE0-D3(BJ)": 54.0, "r²SCAN-D4": 44.1, "LC-ωPBE-D3(BJ)": 72.9, "ωB97M-V in C-PCM": 47.2}, {"member": "HF with H₃O⁺", "note": "Associative. Its zero leaves out the coming together of HF and H₃O⁺ from a dilute bath, whose free energy is +21 kJ/mol by ωB97M-V at 1 mol/L, from three waters round each.", "ωB97M-V": 73.0, "PBE0-D3(BJ)": 78.3, "r²SCAN-D4": 74.3, "LC-ωPBE-D3(BJ)": 96.6, "ωB97M-V in C-PCM": 90.9}, {"member": "F⁻ with NH₄⁺", "note": "Associative. Its zero leaves out the coming together of F⁻ and NH₄⁺ from a dilute bath, whose free energy is −6 kJ/mol by ωB97M-V at 1 mol/L, from three waters round each.", "ωB97M-V": 44.1, "PBE0-D3(BJ)": 47.6, "r²SCAN-D4": 44.2, "LC-ωPBE-D3(BJ)": 68.1, "ωB97M-V in C-PCM": 40.1}, {"member": "HF₂⁻ with NH₄⁺", "note": "Associative. Its zero leaves out the coming together of HF₂⁻ and NH₄⁺ from a dilute bath, whose free energy is +11 kJ/mol by ωB97M-V at 1 mol/L, from three waters round each.", "ωB97M-V": 41.5, "PBE0-D3(BJ)": 44.8, "r²SCAN-D4": 40.0, "LC-ωPBE-D3(BJ)": 61.1, "ωB97M-V in C-PCM": 49.3}, {"member": "water, helped by H₃PO₄", "note": "Associative.", "ωB97M-V": 89.7, "PBE0-D3(BJ)": 84.9, "r²SCAN-D4": 80.5, "LC-ωPBE-D3(BJ)": 102.3, "ωB97M-V in C-PCM": 86.7}, {"member": "water, helped by NH₃", "note": "Associative.", "ωB97M-V": 58.2, "PBE0-D3(BJ)": 61.7, "LC-ωPBE-D3(BJ)": 62.3, "ωB97M-V in C-PCM": 58.5}, {"member": "OH⁻ with N(CH₃)₄⁺", "note": "Associative. Its zero leaves out the coming together of C₄H₁₂N⁺ and OH⁻ from a dilute bath, whose free energy is +6 kJ/mol by ωB97M-V at 1 mol/L, from three waters round each.", "ωB97M-V": 56.0, "PBE0-D3(BJ)": 62.4, "r²SCAN-D4": 60.0, "LC-ωPBE-D3(BJ)": 57.6, "ωB97M-V in C-PCM": 63.1}, {"member": "NH₂O⁻", "note": "Associative.", "ωB97M-V": 41.6, "PBE0-D3(BJ)": 47.3, "r²SCAN-D4": 43.0, "LC-ωPBE-D3(BJ)": 45.8, "ωB97M-V in C-PCM": 45.9}, {"member": "H₂O₂, as an oxidant", "note": "Oxidation in several steps.", "ωB97M-V": 95.9, "PBE0-D3(BJ)": 78.5, "r²SCAN-D4": 56.0, "LC-ωPBE-D3(BJ)": 113.7, "ωB97M-V in C-PCM": 94.6}, {"member": "HO₂⁻, as an oxidant", "note": "Oxidation in several steps.", "ωB97M-V": 39.3, "PBE0-D3(BJ)": 45.4, "r²SCAN-D4": 39.4, "LC-ωPBE-D3(BJ)": 63.8, "ωB97M-V in C-PCM": 39.3}, {"member": "peracetic acid, as an oxidant", "note": "Oxidation in several steps.", "ωB97M-V": 81.2, "PBE0-D3(BJ)": 82.2, "LC-ωPBE-D3(BJ)": 91.7, "ωB97M-V in C-PCM": 102.0}, {"member": "H₂O₂ with HF, as an oxidant", "note": "Oxidation in several steps. Its zero leaves out the coming together of HF and H₂O₂ from a dilute bath, whose free energy is +10 kJ/mol by ωB97M-V at 1 mol/L, from three waters round each.", "ωB97M-V": 101.5, "PBE0-D3(BJ)": 80.0, "r²SCAN-D4": 53.7, "LC-ωPBE-D3(BJ)": 115.0, "ωB97M-V in C-PCM": 104.5}, {"member": "H₂O₂ with F⁻, as an oxidant", "note": "Oxidation in several steps. Its zero leaves out the coming together of F⁻ and H₂O₂ from a dilute bath, whose free energy is −6 kJ/mol by ωB97M-V at 1 mol/L, from three waters round each.", "ωB97M-V": 61.8, "PBE0-D3(BJ)": 59.1, "r²SCAN-D4": 41.4, "LC-ωPBE-D3(BJ)": 107.3, "ωB97M-V in C-PCM": 49.6}, {"member": "H₂O₂ with NH₃, as an oxidant", "note": "Oxidation in several steps. Its zero leaves out the coming together of NH₃ and H₂O₂ from a dilute bath, whose free energy is +3 kJ/mol by ωB97M-V at 1 mol/L, from three waters round each.", "ωB97M-V": 55.5, "PBE0-D3(BJ)": 53.7, "r²SCAN-D4": 42.8, "LC-ωPBE-D3(BJ)": 81.0, "ωB97M-V in C-PCM": 57.6}, {"member": "H₂O₂ with HCl, as an oxidant", "note": "Oxidation in several steps. Its zero leaves out the coming together of Cl⁻, H₃O⁺ and H₂O₂ from a dilute bath, whose free energy is +42 kJ/mol by ωB97M-V at 1 mol/L, from three waters round each.", "ωB97M-V": 94.3, "PBE0-D3(BJ)": 75.3, "r²SCAN-D4": 50.9, "LC-ωPBE-D3(BJ)": 112.2, "ωB97M-V in C-PCM": 87.4}, {"member": "peracetic acid with HF, as an oxidant", "note": "Oxidation in several steps. Its zero leaves out the coming together of C₂H₄O₃ and HF from a dilute bath, whose free energy is +7 kJ/mol by ωB97M-V at 1 mol/L, from three waters round each.", "ωB97M-V": 85.5, "PBE0-D3(BJ)": 73.5, "r²SCAN-D4": 60.4, "LC-ωPBE-D3(BJ)": 100.8, "ωB97M-V in C-PCM": 89.2}, {"member": "H₂SO₅, as an oxidant", "note": "Oxidation in several steps. Its zero leaves out the coming together of HSO₅⁻ and H₃O⁺ from a dilute bath, whose free energy is +20 kJ/mol by ωB97M-V at 1 mol/L, from three waters round each.", "ωB97M-V": 84.2, "PBE0-D3(BJ)": 69.2, "r²SCAN-D4": 58.6, "LC-ωPBE-D3(BJ)": 97.9, "ωB97M-V in C-PCM": 97.8}, {"member": "ClO⁻, as an oxidant", "note": "Oxidation in one step.", "ωB97M-V": 36.1, "PBE0-D3(BJ)": 42.0, "r²SCAN-D4": 33.8, "LC-ωPBE-D3(BJ)": 44.8, "ωB97M-V in C-PCM": 37.2}]}, {"quantity": "the path's highest free energy above the separate reactants at 25 °C, in kJ/mol", "methods_and_checks": ["Each cluster is a free molecule, whose name gives the bond that breaks after a dash, or as atoms 1 and 2 of its SMILES, and one step's rate isn't a film's etch rate. The functionals' values are def2-TZVPD single points by PySCF 2.15.1, in SMD water unless another continuum is named, on B3LYP-D4's structures, which a learned potential proposed, and with B3LYP-D4's vibrations. Any CCSD(T) is Psi4 1.11's DLPNO, with MP2's correction to the basis limit and ωB97M-V's solvation. The separate reactants are the cluster alone, and the etchant with its waters, each at 1 mol/L but for water, which is pure. Every method's barrier is along the path whose top is the lowest found by ωB97M-V, though it may start from a minimum beside that path, and every method's highest free energy is on that same path, which needn't be the lowest by the other methods. These calculations missed their check against measurements. ωB97M-V's barriers are 13 kJ/mol (17%) off on average for molecules in water, and order 49 of 53 clearly different pairs rightly, but its differences are about as far off as the measured ones are large. Against films' etch rates it's 27 kJ/mol (30%) off for Si, Ge and their compounds, and 44 (54%) too low for metals' oxides. It orders only 24 of 35 clear pairs of films rightly, and wrongly makes nitride faster than silica in dilute HF, and Ge slower than Si in H₂O₂.", {"for": ["OH⁻", "H₃O⁺ (hydrolysis)", "water, helped by H₃PO₄", "water, helped by NH₃", "OH⁻ with N(CH₃)₄⁺"], "about": "Water's own path also runs in such a bath, so a barrier above water's doesn't mean that this etchant slows the step."}, {"for": ["H₃O⁺ (hydrolysis)"], "about": "H₃O⁺ has to stay beside the bond, and one of its own few waters attacks, so its barrier is probably higher than in a bath. "}, {"for": ["HF with H₃O⁺", "F⁻ with NH₄⁺", "HF₂⁻ with NH₄⁺", "OH⁻ with N(CH₃)₄⁺", "H₂O₂ with HF, as an oxidant", "H₂O₂ with F⁻, as an oxidant", "H₂O₂ with NH₃, as an oxidant", "H₂O₂ with HCl, as an oxidant", "peracetic acid with HF, as an oxidant", "H₂SO₅, as an oxidant"], "about": "The etchant's parts start together, and the cost of bringing them together from a dilute bath is left out."}, {"for": ["H₂O₂, as an oxidant", "HO₂⁻, as an oxidant", "peracetic acid, as an oxidant", "H₂O₂ with HF, as an oxidant", "H₂O₂ with F⁻, as an oxidant", "H₂O₂ with NH₃, as an oxidant", "H₂O₂ with HCl, as an oxidant", "peracetic acid with HF, as an oxidant", "H₂SO₅, as an oxidant"], "about": "In our oxidations by peroxides, ωB97M-V is on average 14 kJ/mol (about 12% of the barrier) above CCSD(T) at 100 highest saddles whose O–O is over 1.7 Å, by up to 49, but on average level with it at 292 shorter ones. So a barrier with a long O–O is probably too high, and its choice between two mechanisms with unlike O–O lengths is unreliable."}, {"for": ["H₂O₂, as an oxidant", "HO₂⁻, as an oxidant", "peracetic acid, as an oxidant", "H₂O₂ with HF, as an oxidant", "H₂O₂ with F⁻, as an oxidant", "H₂O₂ with NH₃, as an oxidant", "H₂O₂ with HCl, as an oxidant", "peracetic acid with HF, as an oxidant", "H₂SO₅, as an oxidant", "ClO⁻, as an oxidant"], "about": "The products' complex is the lowest oxidised form that was found, which may lie further steps beyond the last saddle."}, {"for": ["ClO⁻, as an oxidant"], "about": "The search sought only the transfer of the oxidant's O, and not of its Cl, which may be much faster."}], "members": [{"member": "water", "ωB97M-V": 79.6, "PBE0-D3(BJ)": 76.4, "r²SCAN-D4": 69.3, "LC-ωPBE-D3(BJ)": 94.4, "ωB97M-V in C-PCM": 84.5}, {"member": "OH⁻", "ωB97M-V": 35.8, "PBE0-D3(BJ)": 40.8, "r²SCAN-D4": 32.7, "LC-ωPBE-D3(BJ)": 44.7, "ωB97M-V in C-PCM": 29.1}, {"member": "H₃O⁺ (hydrolysis)", "PBE0-D3(BJ)": 123.5, "r²SCAN-D4": 117.4, "LC-ωPBE-D3(BJ)": 141.4, "ωB97M-V in C-PCM": 141.5}, {"member": "HF", "ωB97M-V": 53.5, "PBE0-D3(BJ)": 55.2, "r²SCAN-D4": 47.4, "LC-ωPBE-D3(BJ)": 73.0, "ωB97M-V in C-PCM": 63.1}, {"member": "F⁻", "ωB97M-V": 33.0, "PBE0-D3(BJ)": 41.1, "r²SCAN-D4": 30.6, "LC-ωPBE-D3(BJ)": 54.4, "ωB97M-V in C-PCM": 31.2}, {"member": "HF₂⁻", "ωB97M-V": 50.0, "PBE0-D3(BJ)": 54.0, "r²SCAN-D4": 44.1, "LC-ωPBE-D3(BJ)": 72.9, "ωB97M-V in C-PCM": 47.2}, {"member": "HF with H₃O⁺", "ωB97M-V": 73.0, "PBE0-D3(BJ)": 78.3, "r²SCAN-D4": 74.3, "LC-ωPBE-D3(BJ)": 96.6, "ωB97M-V in C-PCM": 90.9}, {"member": "F⁻ with NH₄⁺", "ωB97M-V": 44.1, "PBE0-D3(BJ)": 47.6, "r²SCAN-D4": 44.2, "LC-ωPBE-D3(BJ)": 68.1, "ωB97M-V in C-PCM": 40.1}, {"member": "HF₂⁻ with NH₄⁺", "ωB97M-V": 41.5, "PBE0-D3(BJ)": 44.8, "r²SCAN-D4": 40.0, "LC-ωPBE-D3(BJ)": 61.1, "ωB97M-V in C-PCM": 49.3}, {"member": "water, helped by H₃PO₄", "ωB97M-V": 89.7, "PBE0-D3(BJ)": 84.9, "r²SCAN-D4": 80.5, "LC-ωPBE-D3(BJ)": 102.3, "ωB97M-V in C-PCM": 86.7}, {"member": "water, helped by NH₃", "ωB97M-V": 58.2, "PBE0-D3(BJ)": 61.7, "LC-ωPBE-D3(BJ)": 62.3, "ωB97M-V in C-PCM": 58.5}, {"member": "OH⁻ with N(CH₃)₄⁺", "ωB97M-V": 32.4, "PBE0-D3(BJ)": 36.3, "r²SCAN-D4": 30.3, "LC-ωPBE-D3(BJ)": 38.7, "ωB97M-V in C-PCM": 25.6}, {"member": "NH₂O⁻", "ωB97M-V": 18.5, "PBE0-D3(BJ)": 19.5, "r²SCAN-D4": 14.3, "LC-ωPBE-D3(BJ)": 24.9, "ωB97M-V in C-PCM": 14.1}, {"member": "H₂O₂, as an oxidant", "ωB97M-V": 95.9, "PBE0-D3(BJ)": 78.5, "r²SCAN-D4": 56.0, "LC-ωPBE-D3(BJ)": 113.7, "ωB97M-V in C-PCM": 94.6}, {"member": "HO₂⁻, as an oxidant", "ωB97M-V": 34.0, "PBE0-D3(BJ)": 36.0, "r²SCAN-D4": 27.0, "LC-ωPBE-D3(BJ)": 61.7, "ωB97M-V in C-PCM": 25.7}, {"member": "peracetic acid, as an oxidant", "ωB97M-V": 81.2, "PBE0-D3(BJ)": 82.2, "LC-ωPBE-D3(BJ)": 91.7, "ωB97M-V in C-PCM": 102.0}, {"member": "H₂O₂ with HF, as an oxidant", "ωB97M-V": 101.5, "PBE0-D3(BJ)": 80.0, "r²SCAN-D4": 53.7, "LC-ωPBE-D3(BJ)": 115.0, "ωB97M-V in C-PCM": 104.5}, {"member": "H₂O₂ with F⁻, as an oxidant", "ωB97M-V": 61.8, "PBE0-D3(BJ)": 59.1, "r²SCAN-D4": 41.4, "LC-ωPBE-D3(BJ)": 107.3, "ωB97M-V in C-PCM": 49.6}, {"member": "H₂O₂ with NH₃, as an oxidant", "ωB97M-V": 55.5, "PBE0-D3(BJ)": 53.7, "r²SCAN-D4": 42.8, "LC-ωPBE-D3(BJ)": 81.0, "ωB97M-V in C-PCM": 57.6}, {"member": "H₂O₂ with HCl, as an oxidant", "ωB97M-V": 94.3, "PBE0-D3(BJ)": 75.3, "r²SCAN-D4": 50.9, "LC-ωPBE-D3(BJ)": 112.2, "ωB97M-V in C-PCM": 87.4}, {"member": "peracetic acid with HF, as an oxidant", "ωB97M-V": 85.5, "PBE0-D3(BJ)": 73.5, "r²SCAN-D4": 60.4, "LC-ωPBE-D3(BJ)": 100.8, "ωB97M-V in C-PCM": 89.2}, {"member": "H₂SO₅, as an oxidant", "ωB97M-V": 84.2, "PBE0-D3(BJ)": 69.2, "r²SCAN-D4": 58.6, "LC-ωPBE-D3(BJ)": 97.9, "ωB97M-V in C-PCM": 97.8}, {"member": "ClO⁻, as an oxidant", "ωB97M-V": 36.1, "PBE0-D3(BJ)": 42.0, "r²SCAN-D4": 33.8, "LC-ωPBE-D3(BJ)": 44.8, "ωB97M-V in C-PCM": 37.2}]}, {"quantity": "the free energy of the whole reaction with the neutral reagent, between separate molecules with no explicit water at 25 °C, in kJ/mol", "methods_and_checks": ["Each cluster is a free molecule, whose name gives the bond that breaks after a dash, or as atoms 1 and 2 of its SMILES, and one step's rate isn't a film's etch rate. The functionals' values are def2-TZVPD single points by PySCF 2.15.1, in SMD water unless another continuum is named, on B3LYP-D4's structures, which a learned potential proposed, and with B3LYP-D4's vibrations. Any CCSD(T) is Psi4 1.11's DLPNO, with MP2's correction to the basis limit and ωB97M-V's solvation. The separate reactants are the cluster alone, and the etchant with its waters, each at 1 mol/L but for water, which is pure.", "Against eight measured equilibria, ωB97M-V's net reactions are 28 kJ/mol (109%) too favourable for the four in which HF replaces a borate's OH, and 6 (47%) off on average for the rest.", {"for": ["HF"], "about": "Against the NBS tables (Wagman et al., J. Phys. Chem. Ref. Data 11, Suppl. 2, 1982), ωB97M-V in SMD hydrates a lone HF 14 kJ/mol (43%) too weakly, and a water 4 kJ/mol (16%) too strongly, which by itself makes the side with HF too high."}], "members": [{"member": "water", "ωB97M-V": -111.5, "PBE0-D3(BJ)": -96.2, "r²SCAN-D4": -108.9, "LC-ωPBE-D3(BJ)": -103.1, "CCSD(T)": -108.7, "ωB97M-V in C-PCM": -115.7}, {"member": "HF", "ωB97M-V": -145.7, "PBE0-D3(BJ)": -129.1, "r²SCAN-D4": -145.1, "LC-ωPBE-D3(BJ)": -136.2, "CCSD(T)": -143.8, "ωB97M-V in C-PCM": -147.5}, {"member": "H₂O₂, as an oxidant", "ωB97M-V": -469.8, "PBE0-D3(BJ)": -448.8, "r²SCAN-D4": -460.3, "LC-ωPBE-D3(BJ)": -463.4, "CCSD(T)": -477.1, "ωB97M-V in C-PCM": -467.1}, {"member": "peracetic acid, as an oxidant", "ωB97M-V": -473.2, "PBE0-D3(BJ)": -449.8, "r²SCAN-D4": -454.2, "LC-ωPBE-D3(BJ)": -467.8, "CCSD(T)": -477.8, "ωB97M-V in C-PCM": -468.5}, {"member": "H₂SO₅, as an oxidant", "ωB97M-V": -492.0, "PBE0-D3(BJ)": -470.9, "r²SCAN-D4": -474.9, "LC-ωPBE-D3(BJ)": -489.1, "CCSD(T)": -497.0, "ωB97M-V in C-PCM": -488.3}], "agreement": {"margin": 4.0, "all methods": {"on_each_member's_sign": {"agree": 5, "disagree": 0}, "on_each_pair's_order": {"agree": 9, "disagree": 1}}, "PBE0-D3(BJ) against ωB97M-V": {"on_each_member's_sign": {"agree": 5, "disagree": 0}, "on_each_pair's_order": {"agree": 9, "disagree": 0, "too_close_to_tell": 1}, "mean_difference": 19.5, "mean_absolute_difference_as_percent_of_the_mean_size": 5.8, "mean_absolute_difference_in_changes_between_members_as_percent_of_their_mean_size": 1.9}, "r²SCAN-D4 against ωB97M-V": {"on_each_member's_sign": {"agree": 5, "disagree": 0}, "on_each_pair's_order": {"agree": 9, "disagree": 0, "too_close_to_tell": 1}, "mean_difference": 9.76, "mean_absolute_difference_as_percent_of_the_mean_size": 2.9, "mean_absolute_difference_in_changes_between_members_as_percent_of_their_mean_size": 4.7}, "LC-ωPBE-D3(BJ) against ωB97M-V": {"on_each_member's_sign": {"agree": 5, "disagree": 0}, "on_each_pair's_order": {"agree": 9, "disagree": 0, "too_close_to_tell": 1}, "mean_difference": 6.52, "mean_absolute_difference_as_percent_of_the_mean_size": 1.9, "mean_absolute_difference_in_changes_between_members_as_percent_of_their_mean_size": 1.5}, "CCSD(T) against ωB97M-V": {"on_each_member's_sign": {"agree": 5, "disagree": 0}, "on_each_pair's_order": {"agree": 9, "disagree": 0, "too_close_to_tell": 1}, "mean_difference": -2.44, "mean_absolute_difference_as_percent_of_the_mean_size": 1.3, "mean_absolute_difference_in_changes_between_members_as_percent_of_their_mean_size": 2.5}, "ωB97M-V in C-PCM against ωB97M-V": {"on_each_member's_sign": {"agree": 5, "disagree": 0}, "on_each_pair's_order": {"agree": 9, "disagree": 0, "too_close_to_tell": 1}, "mean_difference": 1.02, "mean_absolute_difference_as_percent_of_the_mean_size": 1.0, "mean_absolute_difference_in_changes_between_members_as_percent_of_their_mean_size": 2.1}}}]}